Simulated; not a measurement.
{"formula": "TlCu2TaS4", "space_group": "Ama2", "property": "infrared spectrum", "method": {"name": "r²SCAN, from the harmonic vibrations at Γ and the Born charges", "program": "dft", "known_error": "In our tests of r²SCAN on 200 measured infrared and Raman lines of 41 crystals, half of the frequencies were within 1.6% and nine in ten within 7%, soft ones worst, but no intensity was compared with a measurement."}, "notes": ["By symmetry, the optical modes are 9A2, seen in Raman spectra alone; and 13A1 + 9B1 + 14B2, seen in both Raman and infrared spectra.", "Only a few kinds of bond are examined in naming a mode's motion, so it may also stretch others.", "The lines are at their harmonic, transverse frequencies, and a negative one is imaginary. Stability away from Γ wasn't calculated. Intensities are areas, averaged over directions and for a mole of the formula as it's written. A relative one has the largest as 100, and is null where symmetry forbids the line. Brackets give the direction of the field that is absorbed. Only the main shares of the kinetic energy are given.", "The values leave out spin–orbit coupling.", "The remaining notes are on the crystal's structure and ground state.", "r²SCAN puts Cu's and Ag's filled d levels too high, so such a compound's gap is typically 0.6 to 1.1 eV too narrow, and can close.", "With spin–orbit coupling a gap in r²SCAN is usually too narrow, so it needn't be nearer the real one than the gap without."], "caution": "Some of these results are doubtful; see the notes after them.", "values": {"infrared_active_lines": 36, "strongest_line_cm-1": 416, "its_intensity_km_per_mol": 228, "total_intensity_km_per_mol": 996, "highest_polar_longitudinal_frequency_cm-1": 436, "lines": [{"frequency_cm-1": -19, "symmetry": "B1 (∥ a)", "relative_intensity": 18, "raman_active": true, "kinetic_energy": "Tl 60%, S 21%"}, {"frequency_cm-1": -7, "symmetry": "A2", "relative_intensity": null, "raman_active": true, "kinetic_energy": "Tl 93%"}, {"frequency_cm-1": 22, "symmetry": "B2 (∥ b)", "relative_intensity": 0, "raman_active": true, "kinetic_energy": "Tl 100%"}, {"frequency_cm-1": 23, "symmetry": "A1 (∥ c)", "relative_intensity": 12, "raman_active": true, "kinetic_energy": "Tl 68%"}, {"frequency_cm-1": 31, "symmetry": "A1 (∥ c)", "relative_intensity": 0, "raman_active": true, "kinetic_energy": "Tl 99%"}, {"frequency_cm-1": 37, "symmetry": "B2 (∥ b)", "relative_intensity": 14, "raman_active": true, "kinetic_energy": "Tl 64%"}, {"frequency_cm-1": 46, "symmetry": "B1 (∥ a)", "relative_intensity": 0, "raman_active": true, "kinetic_energy": "Cu 51%, S 42%"}, {"frequency_cm-1": 49, "symmetry": "A2", "relative_intensity": null, "raman_active": true, "kinetic_energy": "S 52%, Ta 24%, Cu 18%"}, {"frequency_cm-1": 55, "symmetry": "B2 (∥ b)", "relative_intensity": 1, "raman_active": true, "kinetic_energy": "Ta 50%, S 27%, Cu 18%"}, {"frequency_cm-1": 77, "symmetry": "A1 (∥ c)", "relative_intensity": 0, "raman_active": true, "kinetic_energy": "Cu 62%, S 22%, Ta 16%"}, {"frequency_cm-1": 84, "symmetry": "A2", "relative_intensity": null, "raman_active": true, "kinetic_energy": "Cu 69%, S 17%"}, {"frequency_cm-1": 89, "symmetry": "A2", "relative_intensity": null, "raman_active": true, "kinetic_energy": "Cu 55%, S 43%"}, {"frequency_cm-1": 89, "symmetry": "B2 (∥ b)", "relative_intensity": 0, "raman_active": true, "kinetic_energy": "Cu 80%, S 17%"}, {"frequency_cm-1": 90, "symmetry": "B1 (∥ a)", "relative_intensity": 0, "raman_active": true, "kinetic_energy": "Cu 67%, S 25%"}, {"frequency_cm-1": 97, "symmetry": "A1 (∥ c)", "relative_intensity": 1, "raman_active": true, "kinetic_energy": "Cu 42%, Ta 37%, S 21%"}, {"frequency_cm-1": 114, "symmetry": "B1 (∥ a)", "relative_intensity": 1, "raman_active": true, "kinetic_energy": "S 66%, Cu 17%, Ta 16%"}, {"frequency_cm-1": 120, "symmetry": "B2 (∥ b)", "relative_intensity": 0, "raman_active": true, "kinetic_energy": "Cu 64%, Ta 28%"}, {"frequency_cm-1": 123, "symmetry": "A1 (∥ c)", "relative_intensity": 0, "raman_active": true, "kinetic_energy": "Cu 52%, Ta 41%"}, {"frequency_cm-1": 124, "symmetry": "A2", "relative_intensity": null, "raman_active": true, "kinetic_energy": "Ta 42%, S 37%, Cu 20%"}, {"frequency_cm-1": 161, "symmetry": "B1 (∥ a)", "relative_intensity": 0, "raman_active": true, "kinetic_energy": "Cu 58%, S 25%, Ta 17%"}, {"frequency_cm-1": 175, "symmetry": "B2 (∥ b)", "relative_intensity": 0, "raman_active": true, "kinetic_energy": "Cu 73%, S 15%"}, {"frequency_cm-1": 183, "symmetry": "A1 (∥ c)", "relative_intensity": 0, "raman_active": true, "kinetic_energy": "Cu 66%, Ta 20%"}, {"frequency_cm-1": 184, "symmetry": "B2 (∥ b)", "relative_intensity": 0, "raman_active": true, "kinetic_energy": "Cu 70%, Ta 18%"}, {"frequency_cm-1": 192, "symmetry": "B1 (∥ a)", "relative_intensity": 5, "raman_active": true, "kinetic_energy": "S 62%, Cu 38%", "motion": "stretches Cu–S"}, {"frequency_cm-1": 193, "symmetry": "A2", "relative_intensity": null, "raman_active": true, "kinetic_energy": "S 83%, Cu 17%", "motion": "stretches Cu–S"}, {"frequency_cm-1": 209, "symmetry": "A1 (∥ c)", "relative_intensity": 4, "raman_active": true, "kinetic_energy": "S 81%", "motion": "stretches Cu–S"}, {"frequency_cm-1": 210, "symmetry": "B2 (∥ b)", "relative_intensity": 0, "raman_active": true, "kinetic_energy": "S 74%, Cu 18%", "motion": "stretches Cu–S"}, {"frequency_cm-1": 217, "symmetry": "B2 (∥ b)", "relative_intensity": 4, "raman_active": true, "kinetic_energy": "S 80%, Cu 19%", "motion": "stretches Cu–S"}, {"frequency_cm-1": 221, "symmetry": "A1 (∥ c)", "relative_intensity": 7, "raman_active": true, "kinetic_energy": "S 88%", "motion": "stretches Cu–S"}, {"frequency_cm-1": 235, "symmetry": "B1 (∥ a)", "relative_intensity": 1, "raman_active": true, "kinetic_energy": "S 80%, Cu 20%", "motion": "stretches Cu–S"}, {"frequency_cm-1": 243, "symmetry": "A2", "relative_intensity": null, "raman_active": true, "kinetic_energy": "S 83%, Cu 16%", "motion": "stretches Cu–S"}, {"frequency_cm-1": 255, "symmetry": "A1 (∥ c)", "relative_intensity": 11, "raman_active": true, "kinetic_energy": "S 79%, Cu 18%", "motion": "stretches Cu–S"}, {"frequency_cm-1": 257, "symmetry": "B1 (∥ a)", "relative_intensity": 7, "raman_active": true, "kinetic_energy": "S 78%, Cu 21%", "motion": "stretches Cu–S"}, {"frequency_cm-1": 264, "symmetry": "B2 (∥ b)", "relative_intensity": 0, "raman_active": true, "kinetic_energy": "S 86%", "motion": "stretches Cu–S"}, {"frequency_cm-1": 270, "symmetry": "B2 (∥ b)", "relative_intensity": 0, "raman_active": true, "kinetic_energy": "S 90%", "motion": "stretches Cu–S"}, {"frequency_cm-1": 282, "symmetry": "A2", "relative_intensity": null, "raman_active": true, "kinetic_energy": "S 97%", "motion": "stretches Cu–S"}, {"frequency_cm-1": 282, "symmetry": "A1 (∥ c)", "relative_intensity": 0, "raman_active": true, "kinetic_energy": "S 99%", "motion": "stretches Cu–S"}, {"frequency_cm-1": 398, "symmetry": "A1 (∥ c)", "relative_intensity": 32, "raman_active": true, "kinetic_energy": "S 83%, Ta 15%", "motion": "stretches Ta–S"}, {"frequency_cm-1": 398, "symmetry": "B2 (∥ b)", "relative_intensity": 54, "raman_active": true, "kinetic_energy": "S 82%, Ta 16%", "motion": "stretches Ta–S"}, {"frequency_cm-1": 412, "symmetry": "B1 (∥ a)", "relative_intensity": 90, "raman_active": true, "kinetic_energy": "S 81%, Ta 18%", "motion": "stretches Ta–S"}, {"frequency_cm-1": 412, "symmetry": "A2", "relative_intensity": null, "raman_active": true, "kinetic_energy": "S 81%, Ta 18%", "motion": "stretches Ta–S"}, {"frequency_cm-1": 416, "symmetry": "A1 (∥ c)", "relative_intensity": 100, "raman_active": true, "kinetic_energy": "S 82%, Ta 17%", "motion": "stretches Ta–S"}, {"frequency_cm-1": 423, "symmetry": "B2 (∥ b)", "relative_intensity": 39, "raman_active": true, "kinetic_energy": "S 81%, Ta 18%", "motion": "stretches Ta–S"}, {"frequency_cm-1": 428, "symmetry": "B2 (∥ b)", "relative_intensity": 27, "raman_active": true, "kinetic_energy": "S 98%", "motion": "stretches Ta–S"}, {"frequency_cm-1": 432, "symmetry": "A1 (∥ c)", "relative_intensity": 6, "raman_active": true, "kinetic_energy": "S 96%", "motion": "stretches Ta–S"}]}, "structure": {"cell": {"a": 7.418, "b": 18.394, "c": 5.521}, "sites": [["Tl", "4b", 0.25, 0.1815, 0], ["Cu", "4a", 0, 0, 0.2263], ["Cu", "4b", 0.25, 0.394, 0.2082], ["Ta", "4b", 0.25, 0.3885, 0.7078], ["S", "4b", 0.25, 0.2909, 0.4538], ["S", "4b", 0.25, 0.493, 0.4713], ["S", "8c", 0, 0.394, 0.9524]], "relaxed_in": "r²SCAN", "starting_structure": "a calculated one from the Materials Project"}, "ground_state": {"method": "r²SCAN", "program": "dft", "energy_above_hull_meV_per_atom": 0, "magnetic_order": "none"}, "notes_on_the_results": {"notes": ["The second strongest line, at 412 cm⁻¹, is 90% as strong as the strongest, so a small error could make them change places.", "The Born charges, as means over directions and each element's atoms, are 2.14 for Tl, 0.26 for Cu, 2.20 for Ta and −1.21 for S. A line's dipole needn't follow from the mean Born charges, since their principal values run from −0.13 to 0.49 for Cu, from 1.61 to 3.03 for Ta and from −3.23 to −0.37 for S.", "The lowest vibration at Γ, at 19i cm⁻¹, is too near zero to tell whether the crystal would distort."]}, "run_times": {"this_property": ["r²SCAN DFPT Γ-point phonons, permittivity and Born charges with their ground state (16 atoms, 48 k-points, further k-points of its own for the field's response): 1.8 min on 16 vCPUs (Intel Xeon).", "r²SCAN DFPT Γ-point phonons with their ground state (16 atoms, 162 k-points): 3.7 min on 16 vCPUs (Intel Xeon).", "Together these used 87 vCPU-minutes."]}}